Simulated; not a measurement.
{"step": "Si3H8* → SiH3SiH2* + SiH3*", "covered_by": "PF3*, 5 in the cell, or 4.3 a nm²", "face": "CoSi(100)", "about": "Part of a network of reactions for the thermal atomic layer deposition of CoSi on itself. The slab was cut from the crystal at rev-vdW-DF2's lattice (a = 4.419 Å), and is 7.5 Å thick, with its lowest 50% of atoms held and Co and Si outermost. In rev-vdW-DF2 it had the lowest surface energy, by only 1 to 3%, of 29 endings of 6 low-index faces that aren't polar, each in its smallest cell, at chemical potentials midway between those of the film's equilibria with its two neighbouring solids. In rev-vdW-DF2's tests of this slab with Cl, CO and an adatom, a finer k-mesh than the energies' moved an energy of adsorption by up to 0.008 eV (0.5%), a wider cell (where the site was the same) by 0.005 eV (0.3%), and more held layers by 0.01 eV (0.7%), where the percentages are of those energies' mean size. The clean slab has no moment in rev-vdW-DF2, but r²SCAN+rVV10 has a magnetic state that is 20 meV an atom lower, which isn't used.", "method": "Plane-wave PAW DFT in our DFT code. rev-vdW-DF2 made the structures and vibrations, from starts that learned potentials proposed, and r²SCAN+rVV10, optB88-vdW and RPBE are single points on those structures. optB88-vdW is close kin to rev-vdW-DF2, so their agreement shows little. RPBE has no dispersion, so it binds large fragments too weakly, to the slab and to each other. A star marks what is adsorbed. Energies are electronic, with no zero-point energy unless they say so. PET-MAD ran with D3 dispersion. The slab is Co48Si48, with its lowest 48 atoms held, in a cell of 1.17 nm² by 27.5 Å, with a dipole correction. Its k-mesh is 2×2 shifted for structures and 3×3 for energies, which are extrapolated from a Gaussian smearing of 0.2 eV. Each energy had a search for lower electronic states. rev-vdW-DF2's also tested for a magnet, and the other methods have spin only where it found one. In a bond or a structure the slab's atoms are marked (s) and the layer's (l), and z is from the slab's highest atom under the layer alone. Atoms count as bonded within 1.22 times the sum of their covalent radii plus 0.1 Å, and hollows of different stacking aren't told apart. Wavenumbers are with the slab held still, so by the reduced mass the stretch of a bond to one of its atoms is too low, by up to about half where that atom is much the lighter. The layer is held still too, so the stretch of a heavy atom's bond to one of its light atoms can be several times too low. The layer's copies are spectators, and whatever the equation names is added to them. Every structure has that same count, which stay whole on the slab but are arranged anew, and its energy is taken against the layer alone, as its own search arranged it, which needn't be the lowest way. What is added can squeeze the spectators into the rest of a small cell, which can cost more than on a wide face at this coverage. Only a metal atom that is added, bare or in a complex, may bond to spectators, and not if one of its ligands is their like. Any other bond to one counts as another species, and so as another step. Whether such a layer would form, or last at a process's temperature, isn't tested here. Each reactant and product is at its lowest found, in a cell of its own with the whole layer. But Si3H8* was sought by landing the free molecule, so a lower form may lie behind a barrier. A path may pass through such a form, and the values still count from the given one.", "the_layer_alone_in_rev-vdW-DF2": {"copies_by_their_bonds": {"P to 1 Co": 5}}, "search": "The learned potential PET-MAD began 36 scans and 80 guesses with the bonds half made, tried tops in 64 further arrangements of the spectators, and refined the lowest. DFT tried 2 of its lowest paths, and a lower one may exist. Moves between sites, of the spectators too, are taken to be faster than the step.", "known_errors": ["Against 15 barriers of small molecules on Ru, Rh, Ir and NiAl, derived from measurements (three are those of functionals that match molecular beams, one of them RPBE), the mean absolute error was 0.41 eV (46% of the mean size) in rev-vdW-DF2, 0.50 (55%) in r²SCAN+rVV10, 0.35 (39%) in optB88-vdW and 0.16 (18%) in RPBE. On average rev-vdW-DF2 put the 7 from the gas 0.56 eV (77%) too low, the 5 splittings on the surface 0.29 eV (31%) too low and the 3 recombinations 0.28 eV (22%) too high. In rev-vdW-DF2, 29 differences between them of over 0.2 eV (0.87 on average) were 58% off, and 86% had the right sign. So rev-vdW-DF2 missed our pass mark (0.2 eV and 25%, with differences under 50% off and 85% right in sign). RPBE met it. Trends between faces are barely tested. No measured case had a halogen, a precursor or a large ligand, or was on Mo or a silicide.", "That check is of clean faces. Among spectators only two values were checked, water's binding among O on Ru and CO's barrier to burning among O on Rh (with 0.44 of a layer, against the measured 0.5), and the mean absolute error was 0.18 eV (20% of the mean size) in rev-vdW-DF2, 0.33 (37%) in r²SCAN+rVV10, 0.18 (21%) in optB88-vdW and 0.27 (30%) in RPBE. These are too few for a pass.", "A lower arrangement may exist. A fragment that is no step's reactant has seldom had such a start.", "Of 161 random states and tops on covered faces, a search twice as long from another seed found one lower by over 0.1 eV for 29 (18%), by 1.12 eV at most, and only a higher one for 25. It found one for 1 of the 2 that had none.", "In 14 random cases with no spin in the narrower cells, VASP's r²SCAN+rVV10 gave the saddles' heights over their two ends within 0.008 eV of this program's on average (1.0% of their mean size), and 0.04 eV at worst."], "outcome": "On the lowest proposed path DFT couldn't converge this step's saddle, so the barrier is only an estimate, which may be too high or too low. The top is no stationary point: DFT relaxed it with its reacting coordinates held where PET-MAD's path was highest, and with springs on any other bond within the adsorbate that was about to part. Its distances from the slab were held too, as a first relaxation slid away from that point or was otherwise unsound. ", "top_above_the_reactants_eV": {"clean": {"rev-vdW-DF2": 0.4, "r²SCAN+rVV10": 0.49, "optB88-vdW": 0.37, "RPBE": 0.44}}, "top_above_the_free_molecule_eV": {"clean": {"rev-vdW-DF2": -3.07, "r²SCAN+rVV10": -3.52, "optB88-vdW": -2.78, "RPBE": -1.66}}, "top_above_the_products_eV": {"clean": {"rev-vdW-DF2": 0.73, "r²SCAN+rVV10": 0.91, "optB88-vdW": 0.56, "RPBE": 0.7}}, "reaction_energy_eV": {"covered": {"rev-vdW-DF2": -0.66, "r²SCAN+rVV10": -1.0, "optB88-vdW": -0.32, "RPBE": 0.18, "range": "1.18 eV, 219% of their mean size (0.68 eV without RPBE)", "signs": "differ, but only by RPBE's"}, "clean": {"rev-vdW-DF2": -0.33, "r²SCAN+rVV10": -0.43, "optB88-vdW": -0.19, "RPBE": -0.26}}, "entrance": "PET-MAD pressed the molecule through the layer onto the slab and lifted it off in several ways, and DFT relaxed only the highest point of the lowest one or two, with the height of its centre held and springs that keep its bonds from stretching far, which can raise it. A point whose layer then moved by over 0.8 Å is passed over, so the easiest way in may be lower. It lay 4.7 Å from the slab, and at -0.25 eV against the free molecule in rev-vdW-DF2. So no clear barrier over the gas was seen, but the potential may hide one further in.", "in_rev-vdW-DF2": {"apart": {"Si3H8*": "Si to 1 Co; H to 1 Co", "SiH3SiH2*": "Si to 2 Co and 2 Si; H to 1 Si; H to 1 Co", "SiH3*": "Si to 2 Co and 2 Si; H to 1 Co"}, "at_the_top": {"bonds_to_the_slab_Å": {"Si1–Co(s)": [2.2], "Si1–Si(s)": [2.58], "H2–Co(s)": [1.7]}, "own_bonds_Å": {"Si1–H2": 1.68, "Si1–H3": 1.48, "Si1–H4": 1.49, "Si5–H6": 1.49, "Si5–H7": 1.49, "Si5–Si8": 2.35, "Si8–H9": 1.49, "Si8–H10": 1.49, "Si8–H11": 1.49}, "bader_charge_e": 0.4, "bader_charges_e": {"Si1": 1.86, "Si5": 1.29, "Si8": 2.07}, "work_function_eV": {"the_layer_alone": 5.52, "with_it": 5.06}, "wavenumbers_cm-1": "155i 39 67 73 98 116 123 173 285 323 410 432 468 482 541 563 584 604 635 702 834 908 916 922 926 1401 2140 2151 2155 2167 2171 2207 2241", "to_the_nearest_spectators_Å": ["H3–F(l) 2.32", "Si1–F(l) 2.82", "H4–F(l) 2.84"]}}, "doubts": ["Some of these results are doubtful; see the notes after them."], "notes_on_the_results": {"doubts": ["In rev-vdW-DF2 2 of 4 starts of Si3H8* on the clean face didn't stay as they were. The lowest of those became SiH3SiH2SiH2* + H*, 0.19 eV above the given state, which may be short-lived.", "On PET-MAD 58 of 112 starts of Si3H8* on the clean face broke up, so it may split as it lands. Its state is only the lowest that stayed whole."]}, "run_times": ["a search for a fragment's layers with the learned potential PET-MAD (132 atoms): 3,594 s on 16 vCPUs (AMD EPYC).", "anneals by molecular dynamics, and relaxations with a learned potential, and not DFT (116 atoms): 90 s on one shared H100.", "relaxations with a learned potential, and not DFT (116 atoms): 2 s on one shared H100.", "rev-vdW-DF2 relaxation of a slab in our DFT code, 4 runs (116 atoms): 132 to 266 s each on 16 vCPUs (AMD EPYC).", "rev-vdW-DF2 single point on a slab in our DFT code, with a search for lower electronic states, 4 runs (116 to 127 atoms): 48 to 1,002 s each on 16 vCPUs (AMD EPYC, Intel Xeon).", "a search for a fragment's poses with the learned potential PET-MAD (107 atoms): 1,563 s on 16 vCPUs (AMD EPYC).", "a search for a step's saddles with the learned potential PET-MAD, 2 runs (107 to 127 atoms): 1,217 to 5,368 s each on 16 vCPUs (AMD EPYC, Intel Xeon).", "a search for a fragment's poses among spectators with the learned potential PET-MAD (127 atoms): 1,324 s on 16 vCPUs (Intel Xeon).", "rev-vdW-DF2 search for a saddle and its ends in our DFT code, with the learned potential PET-MAD choosing the steps (127 atoms): 9,738 s on 16 vCPUs (Intel Xeon).", "r²SCAN+rVV10 single point on a slab in our DFT code, with a search for lower electronic states, 2 runs (116 to 127 atoms): 211 to 554 s each on 16 vCPUs (AMD EPYC, Intel Xeon).", "optB88-vdW single point on a slab in our DFT code, with a search for lower electronic states, 2 runs (116 to 127 atoms): 58 to 100 s each on 16 vCPUs (AMD EPYC, Intel Xeon).", "RPBE single point on a slab in our DFT code, with a search for lower electronic states, 2 runs (116 to 127 atoms): 55 to 67 s each on 16 vCPUs (AMD EPYC).", "rev-vdW-DF2 relaxation of a held top in our DFT code, with the learned potential PET-MAD choosing the steps (127 atoms): 286 s on 16 vCPUs (Intel Xeon).", "rev-vdW-DF2 force constants of an adsorbate by finite differences in our DFT code, 2 runs (127 atoms): 494 to 1,344 s each on 16 vCPUs (AMD EPYC, Intel Xeon)."]}